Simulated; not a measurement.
{"formula": "Pr2CoTiO6", "space_group": "P2_1/c", "property": "magnetic ordering temperature, exchange couplings and magnons", "method": {"name": "r²SCAN+U (U = 2.3 eV on Co and 1.4 eV on Ti) fit to collinear orders' energies, with a classical Monte Carlo", "program": "Our DFT code and UppASD 6.0.2", "known_error": "On oxides and fluorides with a U it was mostly too low, and came within a quarter of the measured ordering temperature for 7 of 9 in our first test but only 1 of 11 in a second, where it gave 0.1 to 2 times the measured one, and it was far too high for a ferromagnetic iodide."}, "notes": ["The couplings are from the energies of collinear orders, with the relaxed crystal held. 17 runs were made, in cells of up to 40 atoms. The k-meshes have 16 to 36 points.", "The magnons are from linear spin-wave theory without anisotropy.", "The Curie–Weiss temperature is much rougher than an ordering temperature, and can have the wrong sign where couplings compete.", "A coupling's neighbours are the number of such pairs that an atom of its first site has, on average.", "With the same couplings, quantum spins S would have mean-field and Curie–Weiss temperatures (S + 1)/S times as large as these classical ones.", "With a U the couplings and magnons may still be too strong. Classical spins order too low, which can hide that in the temperature.", "The remaining notes are on the crystal's structure and ground state.", "Pr is calculated as trivalent, with its 4f electrons held in the core, so their moment and levels are left out. Its PAW file is pslibrary's, regenerated with an added f projector that was set by agreement with VASP.", "Pr's filled 4f level can really lie above the anions' bands, and narrow the gap greatly.", "In our tests on oxides, the gap in r²SCAN with a U missed measured ones by 0.5 eV on average, and was about as often too wide as too narrow.", "r²SCAN+U can choose the wrong magnetic order, or give one to a crystal that really has none."], "structure": {"cell": {"a": 5.504, "b": 5.671, "c": 9.573, "beta": 125.03}, "sites": [["Pr", "4e", 0.2369, 0.0529, 0.7493], ["Co", "2a", 0, 0, 0], ["Ti", "2d", 0.5, 0, 0.5], ["O", "4e", 0.1707, 0.1983, 0.4555], ["O", "4e", 0.2554, 0.7163, 0.4516], ["O", "4e", 0.3459, 0.0251, 0.2583]], "relaxed_in": "r²SCAN+U (U = 2.3 eV on Co and 1.4 eV on Ti)", "starting_structure": "a calculated one from the Open Quantum Materials Database"}, "values": {"neel_temperature_without_4f_moments_K": 13, "mean_field_temperature_without_4f_moments_K": 18, "curie_weiss_temperature_without_4f_moments_K": -13, "model_keeps_the_order": true, "magnon_bandwidth_meV": 3.3, "fastest_magnon_speed_km_per_s": 2.0, "mean_spins_with_what_they_induce_μB": {"Co": 3.0}, "chief_couplings": [{"pair": "Co–Co", "distance_Å": 5.5, "neighbours": 2, "spins": "opposed", "J_meV": -0.12}, {"pair": "Co–Co", "distance_Å": 5.57, "neighbours": 4, "spins": "parallel", "J_meV": 0.06}, {"pair": "Co–Co", "distance_Å": 5.57, "neighbours": 4, "spins": "opposed", "J_meV": -0.02}, {"pair": "Co–Co", "distance_Å": 5.67, "neighbours": 2, "spins": "parallel", "J_meV": 0.19}, {"pair": "Co–Co", "distance_Å": 7.84, "neighbours": 2, "spins": "opposed", "J_meV": -0.57}, {"pair": "Co–Co", "distance_Å": 7.9, "neighbours": 2, "spins": "opposed", "J_meV": -1.26}]}, "ground_state": {"method": "r²SCAN+U", "program": "our DFT code", "energy_above_hull_meV_per_atom": 0, "magnetic_order_without_4f_moments": "antiferromagnetic"}, "notes_on_the_results": {"notes": ["They are fitted to E = −Σ J e·e over pairs of unit vectors, so a positive J favours parallel spins. There are 6 couplings, out to 7.9 Å, which take in those of longer bonds. The fit misses the energies by 0.01 meV per spin, where those energies span 4.2 meV per spin. The 4f spins of Pr are left out, since those electrons are held in the core. So these results are for the other spins alone. In the real crystal the 4f spins couple to those, which can change the order, its temperature and its magnons, most where the other spins' own couplings are weak.", "All of one atom's couplings add up to: Co +4.59 meV. In such a sum each counts as positive where it favours this order. In the model, parallel spins lie 4.0 meV per spin above this order, with the structure held.", "In the model this order is stable against every small turn, so no spiral, canting or other order lies lower."]}, "run_times": {"this_property": ["Our DFT code, r²SCAN+U single point, 16 runs (spin-polarised): from 16 s (20 atoms, 36 k-points) to 41 s (40 atoms, 16 k-points) on 16 vCPUs (AMD EPYC), summing to 7.7 min.", "Our DFT code, r²SCAN+U single point (20 atoms, 36 k-points, spin-polarised): 22 s on 4 vCPUs (AMD EPYC).", "UppASD, classical Heisenberg Monte Carlo temperature scan with the model's ground state and spin waves (4 spins and 32 couplings per cell, supercells of some thousands of spins): 32 s on 16 vCPUs (AMD EPYC).", "Together these used 2.2 vCPU-hours."]}}